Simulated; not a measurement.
{"material": "amorphous SiO₂/largely crystalline HfO₂ with an oxide layer of 50% Dy and 50% V", "family": "dipole layers between amorphous silica and largely crystalline hafnia", "design": {"dopant": "Dy", "codopant": "V", "share": 50}, "added_cations_1e14_per_cm2": {"Dy": 3.63, "V": 3.63}, "method": "Learned potentials made this structure. NEP89 quenched the two films, and PET-MAD relaxed them, and then, with every mass set to 25 u, melted the middle of the stack at 5000 K, held it at 3200 K for 4.5 ps, cooled it to 1400 K in 9 ps and then to 100 K, and relaxed it. r²SCAN in our DFT code at 500 eV (PAW, Γ point, dipole correction) then relaxed it for up to 12 steps, towards 0.12 eV/Å. Atoms tagged 0 stayed where the potentials put them, and those tagged 2 moved as one body. The undoped stacks' and crystalline oxides' values were calculated beforehand in our DFT code, with the same PAW files. A threshold shift is the vacuum step of a blank, which is the same stack with a layer of HfO₂, less this stack's. The learned potential is poor for open 4f shells, so it melted Y in place of Dy, and only the DFT relaxation tells the two apart. There Dy is trivalent, with its 4f electrons held in the core, so their levels are left out of the gap.", "check_against_measurements": "This method missed its check: for six elements, differences between mean shifts were 0.32 V off, where 0.25 was allowed and predicting no change gives 0.44. That supports a large change's direction, and not its size. The other quantities are unchecked. Measured with Dy alone, in other stacks: about −0.25 V from a 1 nm cap, of which an unknown share reached the interface (Van Elshocht et al., Journal of Vacuum Science and Technology B 27, 209, 2009). No measured shift was compared for V.", "limits": "There is no silicon channel, gate metal or fixed charge, and the layer was put at the interface by hand. The potentials have no explicit long-range electrostatics. PET-MAD's energies favour large dipoles more than r²SCAN's do, so it probably exaggerates differences between layers. The slab's free faces can set its gap. The melt's height is fixed by an assumed volume for each oxide, which the added thickness mostly repeats.", "note": "This is one small glass. Its step scatters from glass to glass by 0.6 to 1.2 V, depending on the layer, so only the mean of many is a prediction. A state's shares are as our DFT code divides it among the atoms, and another division would give other shares.", "caution": "Some of these results are doubtful; see the notes after them.", "zero_of_the_shifts": "The blank only adds HfO₂ to HfO₂, which should shift nothing, yet its vacuum step lies 0.26 ± 0.05 V from that of the stack with no layer, for an unknown cause. So the zero of these shifts is unsure by about that much, and those from the blank were mostly more negative than the measured ones.", "threshold_shift_of_all_cells_V": {"mean": -0.297, "standard_error": 0.083, "cells": 126, "mean_from_the_stack_with_no_layer": -0.037}, "r2SCAN": {"vacuum_step_hafnia_less_silica_eV": -1.393, "slab_gap_eV": 2.749, "highest_filled_state_shares": {"O": 0.95, "Si": 0.0, "Hf": 0.05, "V": 0.0, "Dy": 0.0}, "lowest_empty_state_shares": {"O": 0.21, "Si": 0.0, "Hf": 0.02, "V": 0.76, "Dy": 0.01}, "threshold_shift_V": -0.297, "largest_force_left_eV_per_angstrom": 0.059, "dopants": {"Dy": {"effective_coordination_number": 5.69, "oxygen_bond_angstrom": 2.287, "share_of_its_oxygens_on_Si": 0.32, "share_of_its_oxygens_on_Hf": 0.47}, "V": {"effective_coordination_number": 3.91, "oxygen_bond_angstrom": 1.726, "share_of_its_oxygens_on_Si": 0.11, "share_of_its_oxygens_on_Hf": 0.61}}, "Si_O_Si_bridges": 45, "oxygens_on_one_Si": 6, "O_O_bonds": 0}, "structure_from_the_learned_potentials": {"cell_angstrom": [10.5, 10.5, 29.0], "elements": "O O O O O O O O O Si O O Si Si O Si Si Si O O O O O O O Si O O O O O Si O O O O O O O O O O Si Si Si O Si O O O Si O O O Si Si O O Si Si Si O Si O Si Si O O Si O Si Si O Hf O O O O O O O Hf Hf O O O Hf Hf O Hf O O O Hf Hf O Hf O O O Hf O O O O O O Hf O O O O Hf O O Hf O Hf Hf O O O O Hf O Hf O O O O O Hf O Hf Hf O Hf Hf O Hf O Hf O O O V O O V O O Dy O Dy O O O O O O Dy Dy O O V O O V", "tags": "100100010010101110101101110110001101111000110010000000101110111110110000222121121221112121122211111112121211212221111122122112111222221221222122111111111111111111111111", "positions_angstrom": [[3.716, 3.142, 12.356], [7.977, 2.748, 6.648], [0.426, 9.484, 7.231], [0.904, 0.777, 14.591], [2.584, 2.646, 5.521], [4.185, 0.449, 5.982], [9.515, 9.741, 5.044], [1.552, 5.802, 9.565], [2.039, 4.202, 7.547], [7.746, 1.691, 7.844], [10.353, 10.205, 12.044], [6.371, 1.012, 7.387], [2.588, 1.238, 9.259], [0.568, 9.525, 5.604], [6.806, 7.145, 14.642], [5.311, 5.172, 9.489], [1.543, 6.084, 11.138], [9.56, 9.828, 8.018], [2.494, 2.711, 9.985], [1.297, 8.131, 5.107], [8.619, 6.386, 9.798], [4.084, 0.647, 9.388], [8.597, 4.931, 5.407], [8.522, 8.409, 11.649], [7.492, 1.977, 9.448], [2.276, 3.126, 11.571], [0.085, 3.268, 6.019], [8.718, 4.434, 14.19], [5.428, 6.402, 10.578], [8.351, 9.051, 7.263], [9.152, 0.88, 7.848], [5.559, 10.349, 6.64], [9.315, 2.359, 19.652], [0.239, 7.084, 11.276], [2.138, 6.81, 7.283], [3.724, 3.62, 15.198], [9.68, 8.947, 9.422], [5.658, 1.592, 11.427], [1.512, 4.565, 11.774], [9.245, 4.48, 7.991], [2.243, 1.184, 7.673], [7.773, 6.522, 7.358], [9.394, 7.687, 10.461], [4.405, 7.462, 11.335], [9.147, 3.828, 6.483], [1.614, 5.299, 5.224], [5.223, 3.105, 11.744], [8.038, 7.598, 5.021], [1.598, 0.23, 5.271], [6.657, 4.666, 8.618], [1.607, 3.85, 6.029], [4.051, 5.562, 8.541], [10.165, 6.702, 6.387], [6.602, 9.758, 5.5], [6.904, 0.982, 10.611], [1.216, 6.734, 5.948], [4.255, 7.694, 15.43], [5.952, 9.548, 15.569], [4.934, 9.771, 9.393], [2.69, 1.112, 6.104], [7.434, 3.483, 13.902], [2.936, 6.78, 11.622], [8.784, 9.865, 12.372], [4.18, 8.659, 10.268], [1.362, 0.291, 11.766], [8.066, 5.465, 8.538], [5.032, 3.858, 10.343], [6.408, 10.081, 9.984], [8.619, 6.443, 5.985], [5.19, 9.317, 7.872], [2.451, 5.576, 8.295], [8.099, 9.102, 5.651], [5.494, 3.869, 22.161], [4.025, 7.37, 23.549], [2.729, 2.123, 23.924], [6.806, 5.664, 20.335], [5.171, 9.119, 23.974], [7.391, 6.64, 18.001], [4.532, 0.197, 18.311], [8.024, 3.871, 21.971], [2.685, 8.464, 18.104], [6.611, 5.619, 22.452], [1.36, 2.123, 22.449], [1.607, 9.104, 20.287], [4.95, 7.579, 18.454], [6.468, 3.959, 15.114], [1.361, 9.121, 22.446], [0.416, 5.656, 18.647], [10.422, 2.119, 23.975], [5.584, 1.978, 18.532], [1.498, 2.202, 16.533], [2.73, 9.124, 23.921], [2.728, 5.626, 23.922], [4.024, 0.37, 23.551], [8.025, 3.823, 19.913], [4.271, 3.686, 18.047], [2.889, 3.78, 19.793], [2.184, 9.793, 12.686], [6.816, 2.054, 20.325], [1.586, 6.305, 17.063], [4.399, 9.056, 17.115], [2.774, 7.371, 21.964], [4.207, 9.217, 20.489], [5.169, 5.619, 23.974], [1.148, 4.481, 14.871], [7.979, 5.622, 23.928], [9.991, 7.589, 18.811], [3.105, 0.316, 19.896], [0.244, 3.872, 22.162], [7.18, 0.673, 18.129], [0.245, 7.372, 22.161], [10.423, 9.121, 23.974], [9.275, 7.371, 23.554], [4.125, 2.12, 20.014], [9.306, 5.348, 19.798], [8.164, 7.206, 19.729], [9.894, 10.497, 18.928], [0.739, 9.1, 18.376], [4.023, 3.869, 23.552], [8.025, 0.371, 21.97], [0.224, 7.055, 14.677], [7.981, 2.123, 23.929], [8.026, 7.37, 21.97], [0.329, 1.935, 18.35], [6.834, 3.83, 18.333], [6.612, 2.122, 22.454], [4.057, 5.559, 19.894], [0.664, 9.531, 16.369], [7.458, 9.064, 20.157], [2.774, 0.372, 21.965], [5.496, 0.372, 22.162], [9.277, 0.37, 23.553], [0.246, 0.371, 22.158], [1.36, 5.623, 22.448], [3.349, 7.597, 19.909], [5.171, 2.12, 23.979], [6.612, 9.121, 22.451], [8.176, 0.436, 19.814], [5.498, 7.37, 22.161], [9.274, 3.87, 23.556], [7.98, 9.124, 23.927], [5.568, 5.607, 18.545], [2.772, 3.872, 21.967], [10.422, 5.622, 23.976], [1.226, 3.808, 18.545], [1.725, 0.54, 16.095], [1.36, 1.917, 12.183], [5.653, 2.035, 16.467], [5.526, 8.179, 14.472], [9.444, 1.862, 16.742], [3.244, 10.366, 15.883], [7.633, 5.636, 15.977], [1.617, 5.78, 20.236], [7.56, 0.75, 15.924], [9.77, 5.246, 16.759], [5.376, 5.457, 16.568], [8.028, 2.005, 14.203], [1.61, 2.037, 20.298], [6.479, 3.703, 12.592], [8.007, 0.598, 11.706], [10.288, 2.73, 14.908], [0.547, 9.112, 14.052], [1.61, 0.283, 10.145], [5.039, 8.047, 12.724], [4.929, 3.713, 16.181], [1.791, 0.458, 18.218], [8.794, 9.737, 13.979], [0.618, 5.798, 15.72]]}, "structure_after_r2SCAN": {"cell_angstrom": [10.5, 10.5, 29.0], "elements": "O O O O O O O O O Si O O Si Si O Si Si Si O O O O O O O Si O O O O O Si O O O O O O O O O O Si Si Si O Si O O O Si O O O Si Si O O Si Si Si O Si O Si Si O O Si O Si Si O Hf O O O O O O O Hf Hf O O O Hf Hf O Hf O O O Hf Hf O Hf O O O Hf O O O O O O Hf O O O O Hf O O Hf O Hf Hf O O O O Hf O Hf O O O O O Hf O Hf Hf O Hf Hf O Hf O Hf O O O V O O V O O Dy O Dy O O O O O O Dy Dy O O V O O V", "tags": "100100010010101110101101110110001101111000110010000000101110111110110000222121121221112121122211111112121211212221111122122112111222221221222122111111111111111111111111", "positions_angstrom": [[3.673, 3.151, 12.302], [7.977, 2.748, 6.648], [0.426, 9.484, 7.231], [0.789, 0.589, 14.47], [2.584, 2.646, 5.521], [4.185, 0.449, 5.982], [9.515, 9.741, 5.044], [1.535, 5.787, 9.555], [2.039, 4.202, 7.547], [7.746, 1.691, 7.844], [10.252, 10.22, 12.029], [6.371, 1.012, 7.387], [2.524, 1.202, 9.264], [0.568, 9.525, 5.604], [6.732, 6.99, 14.495], [5.301, 5.134, 9.476], [1.508, 6.038, 11.13], [9.56, 9.828, 8.018], [2.435, 2.673, 9.981], [1.297, 8.131, 5.107], [8.624, 6.372, 9.794], [3.997, 0.57, 9.427], [8.597, 4.931, 5.407], [8.494, 8.375, 11.626], [7.454, 1.941, 9.45], [2.218, 3.087, 11.56], [0.085, 3.268, 6.019], [8.668, 4.328, 14.073], [5.412, 6.321, 10.603], [8.351, 9.051, 7.263], [9.152, 0.88, 7.848], [5.559, 10.349, 6.64], [9.168, 2.147, 19.478], [0.227, 7.071, 11.278], [2.138, 6.81, 7.283], [3.65, 3.434, 15.033], [9.674, 8.934, 9.416], [5.565, 1.535, 11.397], [1.435, 4.516, 11.745], [9.245, 4.48, 7.991], [2.243, 1.184, 7.673], [7.773, 6.522, 7.358], [9.387, 7.675, 10.449], [4.359, 7.393, 11.288], [9.147, 3.828, 6.483], [1.614, 5.299, 5.224], [5.166, 3.065, 11.67], [8.038, 7.598, 5.021], [1.598, 0.23, 5.271], [6.657, 4.666, 8.618], [1.607, 3.85, 6.029], [4.051, 5.562, 8.541], [10.165, 6.702, 6.387], [6.602, 9.758, 5.5], [6.821, 0.938, 10.586], [1.216, 6.734, 5.948], [4.175, 7.512, 15.294], [5.867, 9.379, 15.474], [4.867, 9.713, 9.389], [2.69, 1.112, 6.104], [7.404, 3.37, 13.769], [2.916, 6.693, 11.622], [8.698, 9.837, 12.346], [4.113, 8.538, 10.176], [1.279, 0.243, 11.74], [8.066, 5.465, 8.538], [4.986, 3.78, 10.25], [6.33, 10.023, 9.999], [8.619, 6.443, 5.985], [5.19, 9.317, 7.872], [2.451, 5.576, 8.295], [8.099, 9.102, 5.651], [5.341, 3.646, 21.987], [3.872, 7.147, 23.374], [2.576, 1.9, 23.749], [6.658, 5.439, 20.159], [5.018, 8.896, 23.8], [7.251, 6.457, 17.844], [4.404, -0.012, 18.151], [7.871, 3.648, 21.797], [2.557, 8.272, 17.95], [6.458, 5.396, 22.278], [1.207, 1.9, 22.274], [1.463, 8.884, 20.113], [4.806, 7.356, 18.299], [6.419, 3.761, 14.992], [1.208, 8.898, 22.272], [0.277, 5.448, 18.492], [10.269, 1.896, 23.801], [5.453, 1.758, 18.35], [1.408, 2.011, 16.397], [2.577, 8.901, 23.747], [2.575, 5.403, 23.748], [3.871, 0.147, 23.377], [7.876, 3.605, 19.742], [4.144, 3.478, 17.865], [2.765, 3.568, 19.621], [2.077, 9.658, 12.579], [6.666, 1.838, 20.144], [1.422, 6.149, 16.913], [4.267, 8.838, 16.983], [2.621, 7.148, 21.79], [4.063, 8.997, 20.324], [5.016, 5.396, 23.799], [1.055, 4.323, 14.734], [7.826, 5.4, 23.753], [9.852, 7.379, 18.662], [2.97, 0.096, 19.731], [0.091, 3.649, 21.988], [7.064, 0.469, 17.948], [0.092, 7.149, 21.986], [10.27, 8.898, 23.8], [9.122, 7.148, 23.38], [3.985, 1.909, 19.835], [9.16, 5.12, 19.616], [8.032, 6.992, 19.563], [9.768, 10.284, 18.768], [0.599, 8.884, 18.208], [3.87, 3.646, 23.378], [7.872, 0.148, 21.795], [0.01, 6.882, 14.557], [7.828, 1.9, 23.754], [7.873, 7.147, 21.795], [0.206, 1.73, 18.214], [6.709, 3.629, 18.143], [6.459, 1.899, 22.279], [3.919, 5.327, 19.732], [0.556, 9.323, 16.202], [7.335, 8.851, 19.978], [2.621, 0.149, 21.791], [5.343, 0.149, 21.987], [9.124, 0.147, 23.378], [0.093, 0.148, 21.983], [1.207, 5.4, 22.274], [3.205, 7.376, 19.751], [5.018, 1.897, 23.804], [6.459, 8.898, 22.277], [8.042, 0.222, 19.634], [5.345, 7.147, 21.986], [9.121, 3.648, 23.381], [7.827, 8.901, 23.752], [5.431, 5.397, 18.38], [2.619, 3.649, 21.793], [10.269, 5.399, 23.802], [1.099, 3.606, 18.399], [1.616, 0.346, 15.969], [1.338, 1.862, 12.196], [5.552, 1.834, 16.288], [5.459, 8.04, 14.371], [9.351, 1.669, 16.593], [3.125, 10.16, 15.726], [7.524, 5.474, 15.831], [1.48, 5.582, 20.069], [7.48, 0.585, 15.743], [9.643, 5.025, 16.622], [5.272, 5.269, 16.394], [8.006, 1.895, 14.055], [1.468, 1.804, 20.125], [6.457, 3.652, 12.467], [7.913, 0.553, 11.683], [10.222, 2.555, 14.774], [0.439, 8.94, 13.931], [1.487, 0.278, 10.112], [4.993, 8.051, 12.636], [4.851, 3.518, 16.03], [1.656, 0.241, 18.05], [8.678, 9.659, 13.95], [0.462, 5.62, 15.573]]}, "notes_on_the_results": {"known_limit": "Where our DFT code holds a lanthanide's 4f shell in the core, it uses pslibrary's PAW files with an added f projector. That projector was set by agreement with VASP, so a repeat in VASP isn't wholly independent. "}, "run_times": ["melt and quench of 2 cells with the learned potential PET-MAD, 64 runs (168 atoms): 2,543 to 5,725 s each on 4 vCPUs (AMD EPYC, Intel Xeon).", "r²SCAN relaxation in our DFT code, 128 runs (168 atoms): 115 to 1,198 s each on 16 vCPUs (AMD EPYC, Intel Xeon).", "HSE06 single point in our DFT code, 4 runs (168 atoms): 693 to 1,513 s each on 16 vCPUs (AMD EPYC, Intel Xeon)."]}